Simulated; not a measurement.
{"series": "Ions by the loss of X from SiPhX2, in the gas", "what_changes": "the ligand X", "about": "These values are gathered from the members' own records, and the series may have further members that aren't given here. A pair of members is compared in the methods that have both. The methods disagree on it if two put it in opposite orders, each by more than any stated margin, and it's otherwise too close to tell if one is within that margin. Signs are counted likewise. A percentage is null where the mean size is within the margin. Agreement between methods doesn't show that they're right.", "quantities": [{"quantity": "the threshold at 0 K of dissociative attachment, with the electron on what is lost, in eV", "methods_and_checks": ["A threshold is the least energy that an electron has to bring for the parts at rest, with no barrier or resonance calculated, and a negative one means that the step gives out energy. Single points in PySCF, in a triple-zeta basis with diffuse functions (quadruple zeta for CCSD(T)), on ωB97X-D3(BJ) structures, with a shared spin–orbit shift and, unless the value is vertical, zero-point energy. A member may never have been made. Each ion has the lowest form that any start reached. Other isomers weren't searched for, and may lie lower. Thresholds of attachment aren't checked against measurements."], "members": [{"member": "e⁻ + SiH2Ph → SiHPh + H⁻ (X = H)", "ωB97M-V": 1.91, "PBE0-D3(BJ)": 2.29, "r²SCAN-D4": 2.37, "B2GP-PLYP-D3(BJ)": 2.23, "CCSD(T)": 2.04}, {"member": "e⁻ + SiMe2Ph → SiMePh + CH3⁻ (X = Me)", "ωB97M-V": 2.5, "PBE0-D3(BJ)": 2.87, "r²SCAN-D4": 2.9, "B2GP-PLYP-D3(BJ)": 2.66, "CCSD(T)": 2.55}, {"member": "e⁻ + SiPhF2 → SiPhF + F⁻ (X = F)", "ωB97M-V": 1.54, "PBE0-D3(BJ)": 1.84, "r²SCAN-D4": 2.03, "B2GP-PLYP-D3(BJ)": 1.69, "CCSD(T)": 1.68}, {"member": "e⁻ + SiPhCl2 → SiPhCl + Cl⁻ (X = Cl)", "ωB97M-V": -0.45, "PBE0-D3(BJ)": -0.11, "r²SCAN-D4": -0.02, "B2GP-PLYP-D3(BJ)": -0.28, "CCSD(T)": -0.34}, {"member": "e⁻ + SiPh(OMe)2 → SiPh(OMe) + OCH3⁻ (X = OMe, methoxo)", "ωB97M-V": 1.58, "PBE0-D3(BJ)": 1.82, "r²SCAN-D4": 1.91, "B2GP-PLYP-D3(BJ)": 1.76}], "agreement": {"margin": 0.05, "all methods": {"on_each_member's_sign": {"agree": 4, "disagree": 0, "too_close_to_tell": 1}, "on_each_pair's_order": {"agree": 9, "disagree": 1}}, "PBE0-D3(BJ) against ωB97M-V": {"on_each_member's_sign": {"agree": 5, "disagree": 0}, "on_each_pair's_order": {"agree": 9, "disagree": 0, "too_close_to_tell": 1}, "mean_difference": 0.326, "mean_absolute_difference_as_percent_of_the_mean_size": 20.4, "mean_absolute_difference_in_changes_between_members_as_percent_of_their_mean_size": 5.6}, "r²SCAN-D4 against ωB97M-V": {"on_each_member's_sign": {"agree": 4, "disagree": 0, "too_close_to_tell": 1}, "on_each_pair's_order": {"agree": 9, "disagree": 0, "too_close_to_tell": 1}, "mean_difference": 0.422, "mean_absolute_difference_as_percent_of_the_mean_size": 26.4, "mean_absolute_difference_in_changes_between_members_as_percent_of_their_mean_size": 6.1}, "B2GP-PLYP-D3(BJ) against ωB97M-V": {"on_each_member's_sign": {"agree": 5, "disagree": 0}, "on_each_pair's_order": {"agree": 9, "disagree": 0, "too_close_to_tell": 1}, "mean_difference": 0.196, "mean_absolute_difference_as_percent_of_the_mean_size": 12.3, "mean_absolute_difference_in_changes_between_members_as_percent_of_their_mean_size": 5.7}, "CCSD(T) against ωB97M-V": {"on_each_member's_sign": {"agree": 4, "disagree": 0}, "on_each_pair's_order": {"agree": 6, "disagree": 0}, "mean_difference": 0.107, "mean_absolute_difference_as_percent_of_the_mean_size": 6.7, "mean_absolute_difference_in_changes_between_members_as_percent_of_their_mean_size": 3.1}}}, {"quantity": "the threshold at 0 K of dissociative ionisation, in eV", "methods_and_checks": ["A threshold is the least energy that an electron has to bring for the parts at rest, with no barrier or resonance calculated, and a negative one means that the step gives out energy. Single points in PySCF, in a triple-zeta basis with diffuse functions (quadruple zeta for CCSD(T)), on ωB97X-D3(BJ) structures, with a shared spin–orbit shift and, unless the value is vertical, zero-point energy. A member may never have been made. Each ion has the lowest form that any start reached. Other isomers weren't searched for, and may lie lower. The check that follows covers only the members that are marked as within it. On 16 measured thresholds of dissociative ionisation (of halomethanes, three hydrides and three carbonyls), ωB97M-V is off by a mean of 0.25 eV (2.1%), which passes the limit of 3% that was set beforehand, as do its trends."], "members": [{"member": "e⁻ + SiH2Ph → SiHPh⁺ + H + 2 e⁻ (X = H)", "ωB97M-V": 10.58, "PBE0-D3(BJ)": 10.56, "r²SCAN-D4": 10.63, "B2GP-PLYP-D3(BJ)": 10.49, "CCSD(T)": 10.72}, {"member": "e⁻ + SiMe2Ph → SiMePh⁺ + CH3 + 2 e⁻ (X = Me)", "ωB97M-V": 10.0, "PBE0-D3(BJ)": 10.01, "r²SCAN-D4": 9.88, "B2GP-PLYP-D3(BJ)": 9.92, "CCSD(T)": 10.13}, {"member": "e⁻ + SiPhF2 → SiPhF⁺ + F + 2 e⁻ (X = F)", "ωB97M-V": 13.29, "PBE0-D3(BJ)": 13.24, "r²SCAN-D4": 13.37, "B2GP-PLYP-D3(BJ)": 13.31, "CCSD(T)": 13.47}, {"member": "e⁻ + SiPhCl2 → SiPhCl⁺ + Cl + 2 e⁻ (X = Cl)", "ωB97M-V": 11.39, "PBE0-D3(BJ)": 11.43, "r²SCAN-D4": 11.44, "B2GP-PLYP-D3(BJ)": 11.33, "CCSD(T)": 11.46}, {"member": "e⁻ + SiPh(OMe)2 → SiPh(OMe)⁺ + OCH3 + 2 e⁻ (X = OMe, methoxo)", "ωB97M-V": 10.78, "PBE0-D3(BJ)": 10.71, "r²SCAN-D4": 10.7, "B2GP-PLYP-D3(BJ)": 10.84}], "agreement": {"margin": 0.05, "all methods": {"on_each_member's_sign": {"agree": 5, "disagree": 0}, "on_each_pair's_order": {"agree": 10, "disagree": 0}}, "PBE0-D3(BJ) against ωB97M-V": {"on_each_member's_sign": {"agree": 5, "disagree": 0}, "on_each_pair's_order": {"agree": 10, "disagree": 0}, "mean_difference": -0.018, "mean_absolute_difference_as_percent_of_the_mean_size": 0.3, "mean_absolute_difference_in_changes_between_members_as_percent_of_their_mean_size": 3.8}, "r²SCAN-D4 against ωB97M-V": {"on_each_member's_sign": {"agree": 5, "disagree": 0}, "on_each_pair's_order": {"agree": 10, "disagree": 0}, "mean_difference": -0.004, "mean_absolute_difference_as_percent_of_the_mean_size": 0.7, "mean_absolute_difference_in_changes_between_members_as_percent_of_their_mean_size": 7.2}, "B2GP-PLYP-D3(BJ) against ωB97M-V": {"on_each_member's_sign": {"agree": 5, "disagree": 0}, "on_each_pair's_order": {"agree": 10, "disagree": 0}, "mean_difference": -0.03, "mean_absolute_difference_as_percent_of_the_mean_size": 0.6, "mean_absolute_difference_in_changes_between_members_as_percent_of_their_mean_size": 5.4}, "CCSD(T) against ωB97M-V": {"on_each_member's_sign": {"agree": 4, "disagree": 0}, "on_each_pair's_order": {"agree": 6, "disagree": 0}, "mean_difference": 0.13, "mean_absolute_difference_as_percent_of_the_mean_size": 1.1, "mean_absolute_difference_in_changes_between_members_as_percent_of_their_mean_size": 3.2}}}, {"quantity": "the threshold at 0 K of dissociative attachment, with the electron on what remains, in eV", "methods_and_checks": ["A threshold is the least energy that an electron has to bring for the parts at rest, with no barrier or resonance calculated, and a negative one means that the step gives out energy. Single points in PySCF, in a triple-zeta basis with diffuse functions (quadruple zeta for CCSD(T)), on ωB97X-D3(BJ) structures, with a shared spin–orbit shift and, unless the value is vertical, zero-point energy. A member may never have been made. Each ion has the lowest form that any start reached. Other isomers weren't searched for, and may lie lower. Thresholds of attachment aren't checked against measurements."], "members": [{"member": "e⁻ + SiH2Ph → SiHPh⁻ + H (X = H)", "ωB97M-V": 1.66, "PBE0-D3(BJ)": 1.62, "r²SCAN-D4": 1.65, "B2GP-PLYP-D3(BJ)": 1.73, "CCSD(T)": 1.65}, {"member": "e⁻ + SiMe2Ph → SiMePh⁻ + CH3 (X = Me)", "ωB97M-V": 1.78, "PBE0-D3(BJ)": 1.79, "r²SCAN-D4": 1.63, "B2GP-PLYP-D3(BJ)": 1.82, "CCSD(T)": 1.73}, {"member": "e⁻ + SiPhF2 → SiPhF⁻ + F (X = F)", "ωB97M-V": 4.15, "PBE0-D3(BJ)": 4.08, "r²SCAN-D4": 4.21, "B2GP-PLYP-D3(BJ)": 4.31, "CCSD(T)": 4.21}, {"member": "e⁻ + SiPhCl2 → SiPhCl⁻ + Cl (X = Cl)", "ωB97M-V": 2.05, "PBE0-D3(BJ)": 2.09, "r²SCAN-D4": 2.12, "B2GP-PLYP-D3(BJ)": 2.13, "CCSD(T)": 1.99}, {"member": "e⁻ + SiPh(OMe)2 → SiPh(OMe)⁻ + OCH3 (X = OMe, methoxo)", "ωB97M-V": 2.6, "PBE0-D3(BJ)": 2.5, "r²SCAN-D4": 2.49, "B2GP-PLYP-D3(BJ)": 2.81}], "agreement": {"margin": 0.05, "all methods": {"on_each_member's_sign": {"agree": 5, "disagree": 0}, "on_each_pair's_order": {"agree": 9, "disagree": 0, "too_close_to_tell": 1}}, "PBE0-D3(BJ) against ωB97M-V": {"on_each_member's_sign": {"agree": 5, "disagree": 0}, "on_each_pair's_order": {"agree": 10, "disagree": 0}, "mean_difference": -0.032, "mean_absolute_difference_as_percent_of_the_mean_size": 2.1, "mean_absolute_difference_in_changes_between_members_as_percent_of_their_mean_size": 6.2}, "r²SCAN-D4 against ωB97M-V": {"on_each_member's_sign": {"agree": 5, "disagree": 0}, "on_each_pair's_order": {"agree": 9, "disagree": 0, "too_close_to_tell": 1}, "mean_difference": -0.028, "mean_absolute_difference_as_percent_of_the_mean_size": 3.3, "mean_absolute_difference_in_changes_between_members_as_percent_of_their_mean_size": 10.5}, "B2GP-PLYP-D3(BJ) against ωB97M-V": {"on_each_member's_sign": {"agree": 5, "disagree": 0}, "on_each_pair's_order": {"agree": 10, "disagree": 0}, "mean_difference": 0.112, "mean_absolute_difference_as_percent_of_the_mean_size": 4.6, "mean_absolute_difference_in_changes_between_members_as_percent_of_their_mean_size": 7.4}, "CCSD(T) against ωB97M-V": {"on_each_member's_sign": {"agree": 4, "disagree": 0}, "on_each_pair's_order": {"agree": 6, "disagree": 0}, "mean_difference": -0.015, "mean_absolute_difference_as_percent_of_the_mean_size": 1.9, "mean_absolute_difference_in_changes_between_members_as_percent_of_their_mean_size": 5.2}}}]}